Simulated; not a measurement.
{"material": "amorphous Ti₀.₉Er₀.₁O₁.₉₅ on Si", "family": "amorphous insulators on silicon, germanium and other cubic channels", "design": {"channel": "Si", "host": "Ti", "guest": "Er", "share": 0.1, "nitrogen": 0}, "what": "one cell of amorphous Ti₀.₉Er₀.₁O₁.₉₅", "formula": "Er4Ti32O70", "method": "Quenched from the melt with the learned potential PET-MAD, which also gave the vibrations, and relaxed with its cell in r²SCAN (our DFT code). The gap with vibrations is from one snapshot, so its difference from the gap at rest is noisy. A gap is at Γ. It passes over one filled level for every 20 anions, and up to as many empty ones that are spread over fewer than ten atoms. The number of empty levels that are passed over is 0 in r²SCAN, 0 in HSE06, and in dielectric-dependent PBE0 0 at rest and 1 in the snapshot. So those four gaps may not all end on the same level. With no empty level passed over in each, and the same filled ones, the gaps would be 3.40, 4.61, 5.10 and 4.78 eV. Our DFT code is version 0.2.0, and VASP is version 6.6.1, in our patched build r10. PET-MAD gives forces in two ways, as the gradient of its energy and by a quicker direct prediction, which needn't agree with it. This cell was quenched with the gradient, and the glasses in the method's own check against measurements with the direct forces. The optical permittivity is from r²SCAN in VASP.", "check_against_measurements": {"summary": "This method failed its check, against internal photoemission from one group on 12 channels and photoemission from seven groups on silicon. Between channels, a change in the insulator's conduction edge over the channel's valence edge was 0.68 eV off (root mean square), where 0.5 was allowed and predicting no change gives 0.70. A change of insulator was 0.69 eV off for electrons, against 0.64, and 0.87 for holes, against 0.92. Without silica, both were about twice as far off as predicting no change. Against internal photoemission, the conduction edges of insulators other than silica lay 0.5 eV too low on silicon, on average, and 0.5 eV too high on germanium. Barriers for holes were 0.7 eV too high on average, and Al₂O₃'s and HfO₂'s on silicon 0.9 to 2.3 eV too high. Nine of the alloy channels weren't compared, SiGe among them. The channel's gap, which the barrier for electrons subtracts, is unchecked, as are the density, the permittivity and the bonds.", "properties": {}}, "known_limit": "Where our DFT code holds a lanthanide's 4f shell in the core, it uses pslibrary's PAW files with an added f projector. That projector was set by agreement with VASP, so a repeat in VASP isn't wholly independent.", "caveats": ["The learned potential treated Er as Y. DFT has Er with its 4f shell in the core, so the edges leave out any 4f levels.", "By our own rule, a cell is partly crystallised if its cations' strongest Bragg peak is over half a perfect crystal's. Glassy ones have 0.15 to 0.4 of it, and some lie between.", "The hybrid's gaps of these glasses can miss those of real films by about 2 eV either way. Silica's is 9.9 eV against a measured 8.9 (Afanas'ev and Stesmans, 2000)."], "quench_ps": 14.1, "partly_crystallised": false, "density_g_cm3": 3.884, "optical_permittivity_zz": 4.507, "gap_ev": {"r2scan": 3.402, "hse06": 4.611, "dielectric_dependent_pbe0": 5.104, "dielectric_dependent_pbe0_with_vibrations": 5.025}, "cations": {"Er": {"anions_around": 6.75, "median_bond_angstrom": 2.312}, "Ti": {"anions_around": 5.188, "median_bond_angstrom": 1.891}}, "largest_force_left_ev_angstrom": 0.051, "structure_from_learned_potential": {"lattice_angstrom": [[11.308, 0.0, 0.0], [0.0, 11.308, 0.0], [0.0, 0.0, 11.308]], "sites_fractional": [["O", 0.9281, 0.8917, 0.7601], ["Ti", 0.9058, 0.3982, 0.2875], ["O", 0.0286, 0.2914, 0.8977], ["O", 0.3267, 0.3085, 0.6879], ["Ti", 0.1155, 0.2201, 0.2654], ["Ti", 0.4714, 0.3797, 0.6968], ["Ti", 0.0488, 0.0108, 0.1183], ["Ti", 0.2325, 0.5482, 0.4282], ["Ti", 0.5451, 0.8618, 0.2894], ["Ti", 0.4121, 0.343, 0.3844], ["O", 0.2279, 0.0193, 0.9734], ["O", 0.0823, 0.6364, 0.097], ["O", 0.794, 0.5278, 0.6055], ["O", 0.0632, 0.3864, 0.2176], ["O", 0.3666, 0.6382, 0.4236], ["O", 0.6206, 0.6468, 0.9572], ["O", 0.5261, 0.4504, 0.3219], ["Ti", 0.7248, 0.2865, 0.1292], ["O", 0.5255, 0.9783, 0.6446], ["O", 0.4805, 0.5131, 0.0888], ["O", 0.8699, 0.5137, 0.1778], ["O", 0.7922, 0.27, 0.5674], ["O", 0.7471, 0.3382, 0.2883], ["Ti", 0.9461, 0.0469, 0.8067], ["O", 0.0021, 0.3711, 0.6331], ["O", 0.098, 0.909, 0.5956], ["O", 0.8758, 0.748, 0.2134], ["O", 0.6643, 0.3836, 0.0169], ["O", 0.9391, 0.7237, 0.5585], ["O", 0.8819, 0.2869, 0.1089], ["O", 0.4476, 0.9045, 0.4129], ["O", 0.9847, 0.0422, 0.9584], ["Ti", 0.9256, 0.6436, 0.105], ["Ti", 0.0184, 0.362, 0.047], ["Ti", 0.4487, 0.6559, 0.5661], ["O", 0.3388, 0.7812, 0.6147], ["O", 0.2983, 0.0032, 0.714], ["O", 0.1233, 0.5894, 0.3236], ["O", 0.9013, 0.008, 0.1836], ["Ti", 0.9589, 0.2321, 0.5391], ["O", 0.1423, 0.0586, 0.2595], ["Ti", 0.1901, 0.5369, 0.1816], ["O", 0.2697, 0.3946, 0.4834], ["O", 0.2595, 0.2471, 0.3106], ["O", 0.87, 0.7348, 0.9699], ["O", 0.3102, 0.4664, 0.2818], ["O", 0.9777, 0.5892, 0.7411], ["Ti", 0.7041, 0.7782, 0.9457], ["Er", 0.2111, 0.6517, 0.7277], ["O", 0.2758, 0.5975, 0.9013], ["Ti", 0.1503, 0.1621, 0.9298], ["Ti", 0.5818, 0.0098, 0.0586], ["Ti", 0.6478, 0.8853, 0.6954], ["O", 0.9573, 0.0816, 0.5994], ["O", 0.9311, 0.913, 0.4067], ["Ti", 0.5629, 0.4914, 0.9525], ["Ti", 0.9301, 0.896, 0.5623], ["O", 0.5034, 0.3632, 0.5335], ["Ti", 0.3518, 0.9857, 0.8734], ["O", 0.5658, 0.7467, 0.665], ["O", 0.1349, 0.2143, 0.562], ["Ti", 0.8439, 0.8921, 0.275], ["Ti", 0.95, 0.5684, 0.5657], ["O", 0.6619, 0.1406, 0.1054], ["O", 0.1879, 0.4278, 0.046], ["O", 0.3043, 0.6498, 0.1571], ["Ti", 0.7427, 0.2576, 0.7257], ["Ti", 0.4462, 0.571, 0.2322], ["O", 0.1325, 0.5557, 0.5636], ["O", 0.4752, 0.9741, 0.1842], ["Er", 0.3421, 0.0645, 0.3174], ["O", 0.1004, 0.1972, 0.0935], ["O", 0.0987, 0.8689, 0.1145], ["Ti", 0.9419, 0.7381, 0.8176], ["Ti", 0.9746, 0.4258, 0.8068], ["O", 0.6912, 0.9058, 0.3272], ["Er", 0.6793, 0.4251, 0.4588], ["Ti", 0.16, 0.0505, 0.621], ["Ti", 0.3872, 0.9327, 0.5774], ["O", 0.2821, 0.0369, 0.5001], ["O", 0.4714, 0.2052, 0.3505], ["O", 0.5843, 0.269, 0.7366], ["O", 0.806, 0.1271, 0.7916], ["Ti", 0.2715, 0.4353, 0.9034], ["O", 0.5324, 0.7068, 0.2558], ["O", 0.9623, 0.4904, 0.9606], ["Ti", 0.6769, 0.6129, 0.6817], ["O", 0.5995, 0.5045, 0.7657], ["O", 0.6658, 0.8682, 0.0797], ["O", 0.3801, 0.549, 0.658], ["O", 0.1009, 0.1053, 0.7742], ["Er", 0.222, 0.762, 0.0118], ["O", 0.1633, 0.4456, 0.7749], ["O", 0.7654, 0.7203, 0.7729], ["O", 0.5953, 0.5888, 0.5271], ["O", 0.2666, 0.2554, 0.9077], ["O", 0.0967, 0.7556, 0.8532], ["O", 0.3613, 0.8357, 0.8964], ["O", 0.4338, 0.4173, 0.875], ["Ti", 0.1884, 0.3596, 0.6208], ["O", 0.8236, 0.3763, 0.7969], ["O", 0.9006, 0.4813, 0.4207], ["O", 0.9806, 0.2467, 0.3758], ["O", 0.7683, 0.9101, 0.5949], ["O", 0.6583, 0.9076, 0.8569], ["O", 0.4825, 0.0527, 0.9443]]}, "structure_after_r2scan": {"lattice_angstrom": [[11.263, -0.054, -0.177], [-0.054, 10.987, 0.112], [-0.177, 0.112, 11.476]], "sites_fractional": [["O", 0.9273, 0.878, 0.7573], ["Ti", 0.9089, 0.4226, 0.2706], ["O", 0.0311, 0.2835, 0.8929], ["O", 0.327, 0.2982, 0.6843], ["Ti", 0.1046, 0.2125, 0.2647], ["Ti", 0.4724, 0.3731, 0.6937], ["Ti", 0.0384, 0.0046, 0.1152], ["Ti", 0.2298, 0.5534, 0.4238], ["Ti", 0.5347, 0.859, 0.309], ["Ti", 0.4122, 0.342, 0.3887], ["O", 0.223, 0.9977, 0.9809], ["O", 0.0901, 0.6249, 0.0812], ["O", 0.7944, 0.5273, 0.599], ["O", 0.0663, 0.3861, 0.21], ["O", 0.3611, 0.6476, 0.4305], ["O", 0.6086, 0.6561, 0.9521], ["O", 0.5279, 0.4483, 0.3249], ["Ti", 0.7244, 0.2991, 0.1287], ["O", 0.529, 0.9941, 0.6425], ["O", 0.484, 0.5022, 0.0861], ["O", 0.8901, 0.5502, 0.175], ["O", 0.7874, 0.2682, 0.5564], ["O", 0.7471, 0.3661, 0.2768], ["Ti", 0.9429, 0.0367, 0.8017], ["O", 0.0017, 0.374, 0.6221], ["O", 0.099, 0.901, 0.604], ["O", 0.8773, 0.7725, 0.2454], ["O", 0.6717, 0.3895, 0.0049], ["O", 0.937, 0.7252, 0.534], ["O", 0.8826, 0.3041, 0.111], ["O", 0.4418, 0.8985, 0.4297], ["O", 0.9784, 0.0314, 0.9557], ["Ti", 0.9537, 0.7015, 0.126], ["Ti", 0.0229, 0.3631, 0.0374], ["Ti", 0.4466, 0.6565, 0.5719], ["O", 0.3378, 0.7794, 0.6288], ["O", 0.3027, 0.0044, 0.7228], ["O", 0.1247, 0.5947, 0.3101], ["O", 0.8983, 0.025, 0.1802], ["Ti", 0.9558, 0.2319, 0.5337], ["O", 0.1404, 0.0443, 0.2518], ["Ti", 0.1927, 0.5318, 0.1756], ["O", 0.2712, 0.3961, 0.4817], ["O", 0.2459, 0.2401, 0.319], ["O", 0.8747, 0.7443, 0.9837], ["O", 0.3143, 0.4658, 0.2822], ["O", 0.9886, 0.5921, 0.7305], ["Ti", 0.7059, 0.7833, 0.9495], ["Er", 0.2064, 0.6498, 0.7268], ["O", 0.278, 0.5951, 0.8995], ["Ti", 0.1485, 0.1517, 0.9334], ["Ti", 0.572, 0.0148, 0.0861], ["Ti", 0.6498, 0.8957, 0.6884], ["O", 0.9567, 0.0801, 0.6096], ["O", 0.9292, 0.9507, 0.4131], ["Ti", 0.5612, 0.4941, 0.9466], ["Ti", 0.9307, 0.894, 0.5613], ["O", 0.5083, 0.3608, 0.5337], ["Ti", 0.3529, 0.9868, 0.8843], ["O", 0.5718, 0.7501, 0.6673], ["O", 0.1323, 0.2118, 0.565], ["Ti", 0.8361, 0.9198, 0.2883], ["Ti", 0.9501, 0.566, 0.5558], ["O", 0.6573, 0.1492, 0.1286], ["O", 0.1939, 0.418, 0.0425], ["O", 0.3104, 0.6501, 0.1505], ["Ti", 0.74, 0.2479, 0.7123], ["Ti", 0.4498, 0.5666, 0.2228], ["O", 0.1355, 0.5589, 0.5572], ["O", 0.46, 0.9668, 0.2011], ["Er", 0.3308, 0.0573, 0.329], ["O", 0.0938, 0.1886, 0.0906], ["O", 0.069, 0.8443, 0.1115], ["Ti", 0.9443, 0.7248, 0.8283], ["Ti", 0.9781, 0.4206, 0.797], ["O", 0.6791, 0.9257, 0.3258], ["Er", 0.6824, 0.4309, 0.4543], ["Ti", 0.1593, 0.0483, 0.6301], ["Ti", 0.3858, 0.9357, 0.5897], ["O", 0.2774, 0.0347, 0.5081], ["O", 0.4625, 0.198, 0.355], ["O", 0.5837, 0.2587, 0.7355], ["O", 0.7983, 0.1107, 0.7784], ["Ti", 0.275, 0.4301, 0.9011], ["O", 0.5363, 0.7044, 0.2597], ["O", 0.9665, 0.4872, 0.9418], ["Ti", 0.6813, 0.6097, 0.6814], ["O", 0.6008, 0.4996, 0.7639], ["O", 0.6646, 0.8809, 0.0741], ["O", 0.3783, 0.543, 0.6598], ["O", 0.1017, 0.0922, 0.7812], ["Er", 0.2222, 0.7631, 0.0077], ["O", 0.1671, 0.4406, 0.7696], ["O", 0.7772, 0.6954, 0.7863], ["O", 0.5919, 0.5912, 0.5286], ["O", 0.2711, 0.2388, 0.9105], ["O", 0.1029, 0.7535, 0.8541], ["O", 0.37, 0.8338, 0.9045], ["O", 0.4347, 0.4099, 0.8708], ["Ti", 0.1914, 0.361, 0.6165], ["O", 0.8273, 0.3648, 0.7832], ["O", 0.9042, 0.4862, 0.4155], ["O", 0.9798, 0.2427, 0.3745], ["O", 0.7685, 0.9025, 0.5877], ["O", 0.6726, 0.9026, 0.8457], ["O", 0.4864, 0.0531, 0.9592]]}, "run_times": ["r²SCAN and HSE06 on the channel's crystal in our DFT code (8 atoms): 26 s on 16 vCPUs (Intel Xeon).", "melt and quench of the insulator on the channel with PET-MAD, 10 runs (219 atoms): 946 to 1,199 s each on 16 vCPUs (AMD EPYC).", "r²SCAN relaxation of the stack in our DFT code, 10 runs (219 atoms): 177 to 319 s each on 16 vCPUs (AMD EPYC, Intel Xeon).", "melt, quench and vibrations of the glass with PET-MAD, on its energy's gradient, 6 runs (106 atoms): 4,370 to 4,742 s each on 4 vCPUs (AMD EPYC).", "r²SCAN relaxation of the glass in our DFT code, 6 runs (106 atoms): 229 to 633 s each on 16 vCPUs (AMD EPYC, Intel Xeon).", "levels of the glass in our DFT code, once with HSE06 and twice with dielectric-dependent PBE0, 6 runs (106 atoms): 311 to 690 s each on 16 vCPUs (AMD EPYC, Intel Xeon)."]}